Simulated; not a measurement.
{"formula": "MgV2O6", "space_group": "C2/m", "property": "point defect", "of": {"defect": "interstitial O"}, "method": {"name": "HSE06 supercell at one k-point, with the atoms held where r²SCAN left them after a search in PBEsol, and corrected for its size", "program": "VASP 6.6.1, with our DFT code for the band gap and the permittivities, and pydefect 0.10.1 for the correction", "known_error": "This sort of defect wasn't checked systematically, but donors' levels deeper than 0.1 eV were 0.3 eV from measured ones on average, and anion vacancies' 0.5 eV."}, "notes": ["Charges from +4 to −2 were calculated, in a supercell of 72 atoms whose images lie 9.7 Å apart. There, at one mean-value k-point, away from Γ, VASP relaxed 23 defect structures with PBEsol, and then, with r²SCAN, the best at each charge that the defect held. A relaxation stops, often at its first step in the second functional, once it is predicted to gain under 4 meV more in the first or 8 meV in the second, and that gain is counted. One that runs out of steps may have up to 50 meV left. The size correction (after Kumagai and Oba) uses a static permittivity of 8.1 to 19.4 by axis.", "Each charge's spin was chosen in PBEsol, at a k-point that splits degenerate levels, so a higher one may be the true one. Only its likeliest places were calculated, so a lower one may have been missed. Only the nearest neighbours are listed, so longer bonds may be left out.", "In such a compound of V, HSE06's gap may be too wide as well as too narrow, and the levels' depths err with it.", "The remaining notes are on the crystal's structure and ground state.", "A real form can lie above another if it is made at high pressure or temperature. DFT can also misrank two forms, as r²SCAN puts rutile above anatase, and hcp Co above bcc.", "In our tests on thirteen oxides of pentavalent V, the gap in r²SCAN was from 13% narrower than the measured one to 30% wider, and more often wider."], "caution": "Some of these results are doubtful; see the notes after them.", "values": {"host_band_gap_eV": 4.16, "stable_charges": null, "transition_levels": [{"charges": "+3/+1", "above_valence_band_eV": null, "below_conduction_band_eV": null}, {"charges": "+1/0", "above_valence_band_eV": 1.55, "below_conduction_band_eV": 2.61}, {"charges": "0/-2", "above_valence_band_eV": 3.1, "below_conduction_band_eV": 1.05}]}, "structure": {"cell": {"a": 9.327, "b": 3.439, "c": 6.784, "beta": 111.58}, "sites": [["Mg", "2a", 0, 0, 0], ["V", "4i", 0.1952, 0, 0.6596], ["O", "4i", 0.0416, 0, 0.7267], ["O", "4i", 0.3085, 0, 0.4364], ["O", "4i", 0.3488, 0, 0.8853]], "relaxed_in": "r²SCAN", "starting_structure": "a measured one from the Crystallography Open Database"}, "ground_state": {"method": "r²SCAN", "program": "our DFT code", "energy_above_hull_meV_per_atom": 13, "magnetic_order": "none"}, "notes_on_the_results": {"notes": ["VASP then ran HSE06 on eight of the defect's structures and on the perfect cell, with the atoms held. Those are the states that were stable in r²SCAN or might become so, and the hybrid hasn't tested any other charge. The valence-band top is the perfect cell's highest level, moved by r²SCAN's step from its k-point to the true top, and the gap of 4.2 eV is HSE06's by our DFT code.", "The study in r²SCAN has these doubts. The closed shell at a charge of +2 came out unstable beside a stable open one, from whose structure it wasn't started. So a lower form or spin of it may have been missed, and its energy and levels aren't settled. The hybrid ran only on its structures, so a level beside a charge of +2 isn't settled here either.", "As the Fermi level rises through the gap, the defect's charge seems to go from +3 to +1, then 0, then −2. (+3/+1) isn't settled, and came out 1.10 eV above the valence-band top and 3.05 eV below the conduction-band bottom. It takes more than one electron at once (negative U), and there the charge +2 lies 0.42 eV higher. (+1/0) lies 1.55 eV above the valence-band top and 2.61 eV below the conduction-band bottom. (0/−2) lies 3.10 eV above the valence-band top and 1.05 eV below the conduction-band bottom. It takes more than one electron at once (negative U), and there the charge −1 lies 0.55 eV higher.", "Counting from the valence-band top, the study from r²SCAN's energies, in the same gap, has (+3/+1) at 1.01 eV; (+1/0) at 1.49 eV; (0/−2) at 2.89 eV. Not all of that study's levels are settled.", "At a charge of −2, it has 2 V at 1.87 Å, 1 Mg at 1.96 Å and 1 O at 2.23 Å. At a charge of 0, it has 1 O at 1.47 Å. At a charge of +1, with one unpaired electron and 85% of the atoms' spin on two O, it has 1 O at 1.33 Å. At a charge of +3, with one unpaired electron and 84% of the atoms' spin on two O, it has 2 O at 1.33 to 1.39 Å, and one O atom has moved 1.0 Å towards it.", "At a charge of +3, HSE06 leaves a force of 1.5 eV/Å, net of any in the perfect cell, on an atom, so that state might gain up to some tenths of an eV by relaxing.", "The remaining notes are on the crystal's structure and ground state.", "The crystal lies 13 meV per atom above another structure of this formula, one built by analogy with a form of NiV₂O₆, in space group C2/c."]}, "run_times": {"this_property": ["Our DFT code, r²SCAN single point (9 atoms, 108 k-points): 7 s on 4 vCPUs (AMD EPYC).", "Our DFT code, HSE06 single point with band energies (9 atoms, 108 k-points, bands at 6 k-points): 45 s on 16 vCPUs (AMD EPYC).", "Our DFT code, r²SCAN single point with band energies (9 atoms, 240 k-points, bands at 4 k-points): 8 s on 4 vCPUs (AMD EPYC).", "Our DFT code, r²SCAN DFPT Γ-point phonons, permittivity and Born charges with their ground state (9 atoms, 108 k-points, 108-point k-mesh for the density and further k-points of its own for the field's response): 13 s on 16 vCPUs (AMD EPYC).", "pydefect, finite-size charge corrections, 40 runs: 2 to 6 s each on 4 vCPUs, summing to 99 s.", "Its runs, timed or not, include those on the perfect crystal, and the semilocal search for the defect's structures."]}}